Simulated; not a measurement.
{"material": "amorphous SiO₂/largely crystalline HfO₂ with an oxide layer of Tl, at 10.9×10¹⁴ cations/cm²", "family": "thinner and thicker dipole layers between amorphous silica and largely crystalline hafnia", "design": {"dopant": "Tl", "codopant": null, "share": 50, "cations": 12}, "added_cations_1e14_per_cm2": {"Tl": 10.88}, "method": "Learned potentials made this structure. NEP89 quenched the two films, and PET-MAD relaxed them, and then, with every mass set to 25 u, melted the middle of the stack at 5000 K, held it at 3200 K for 4.5 ps, cooled it to 1400 K in 9 ps and then to 100 K, and relaxed it. r²SCAN at 500 eV (PAW, Γ point, dipole correction) then relaxed it for up to 12 steps, towards 0.12 eV/Å. Atoms tagged 0 stayed where the potentials put them, and those tagged 2 moved as one body. The undoped stacks' and crystalline oxides' values were calculated beforehand in the DFT code, with the same PAW files. A threshold shift is the vacuum step of a blank, which is the same stack with a layer of HfO₂, less this stack's. The blank's layer has as many cations as this one. What HSE06 adds to the blank is taken from a blank with eight. No cell was tested for whether bonds still join the silica to the hafnia.", "check_against_measurements": "At this dose the method failed its check. With La, Al and Y, mean shifts from the blank were 0.37 V off, where predicting no shift gives 0.29, though the three came out in the measured order. From the stack with no layer, which wasn't the check's zero, they were 0.20 V off. The measured values were interpolated or scaled from other doses, and the other elements and quantities are unchecked at this one. No measured shift was compared for Tl.", "limits": "There is no silicon channel, gate metal or fixed charge, and the layer was put at the interface by hand. The potentials have no explicit long-range electrostatics. PET-MAD's energies favour large dipoles more than r²SCAN's do, so it probably exaggerates differences between layers. The slab's free faces can set its gap. The melt's height is fixed by an assumed volume for each oxide, which the added thickness mostly repeats.", "note": "This is one small glass. Its step scatters from glass to glass by 0.6 to 1.2 V, depending on the layer, so only the mean of many is a prediction. A state's shares are as the DFT code divides it among the atoms, and another division would give other shares.", "zero_of_the_shifts": "The blank only adds HfO₂ to HfO₂, which should shift nothing, yet its vacuum step lies 0.41 ± 0.05 V from that of the stack with no layer, for an unknown cause. So the zero of these shifts is unsure by about that much, and those from the blank were mostly more negative than the measured ones.", "threshold_shift_of_all_cells_V": {"mean": -1.462, "standard_error": 0.076, "cells": 119, "mean_from_the_stack_with_no_layer": -1.042}, "r2SCAN": {"vacuum_step_hafnia_less_silica_eV": 0.679, "slab_gap_eV": 2.599, "highest_filled_state_shares": {"O": 0.6, "Si": 0.0, "Hf": 0.04, "Tl": 0.36}, "lowest_empty_state_shares": {"O": 0.28, "Si": 0.01, "Hf": 0.01, "Tl": 0.7}, "threshold_shift_V": -2.524, "largest_force_left_eV_per_angstrom": 0.106, "dopants": {"Tl": {"effective_coordination_number": 2.99, "oxygen_bond_angstrom": 2.536, "share_of_its_oxygens_on_Si": 0.41, "share_of_its_oxygens_on_Hf": 0.59}}, "Si_O_Si_bridges": 46, "oxygens_on_one_Si": 4, "O_O_bonds": 0}, "structure_from_the_learned_potentials": {"cell_angstrom": [10.5, 10.5, 30.0], "elements": "O O Si O O O O Si Si O O Si O O O Si O O Si Si Si O O Si O O O Si O O Si Si O O O O O Si Si O O O Si Si O O Si O O Si O O O O O O O O O Si O Si Si O O O O Si Si O O Si O Hf O Hf O Hf Hf O O Hf Hf O O O O Hf O O O O O O O Hf O Hf O Hf O Hf O O Hf O O Hf O O O Hf O Hf O O O O O Hf O O O Hf O O O O Hf Hf O Hf Hf Hf O O O Hf O O O O O Hf Tl O Tl Tl Tl Tl Tl Tl Tl O Tl Tl O O O Tl Tl O", "tags": "011101000101001110010010000011001100010010101110111010100001101011110111112211121121222211222112111112122111222222221111121112121221121222211222111111111111111111", "positions_angstrom": [[2.293, 9.936, 6.976], [6.244, 0.591, 10.677], [5.213, 7.926, 11.637], [2.559, 5.862, 10.255], [10.026, 10.475, 7.182], [8.81, 6.195, 11.646], [7.614, 9.796, 5.873], [3.198, 8.731, 6.382], [0.568, 2.601, 8.45], [3.947, 1.433, 12.122], [9.346, 1.275, 5.085], [4.685, 0.305, 11.243], [1.461, 1.271, 8.457], [9.196, 4.045, 5.216], [9.432, 2.004, 12.282], [6.556, 6.762, 9.415], [6.559, 7.433, 12.409], [6.15, 9.936, 8.028], [1.002, 10.329, 7.876], [7.222, 5.955, 12.051], [3.392, 6.002, 7.258], [3.493, 7.612, 7.535], [7.025, 4.809, 13.098], [0.441, 7.893, 5.582], [5.853, 1.203, 6.067], [0.282, 7.858, 7.223], [1.754, 5.787, 7.325], [6.083, 5.442, 6.524], [8.048, 7.407, 9.416], [4.14, 0.262, 9.678], [0.398, 6.431, 8.034], [9.341, 2.633, 6.005], [6.539, 5.596, 10.564], [3.653, 3.457, 10.517], [2.081, 8.043, 5.31], [0.166, 2.857, 6.908], [4.703, 9.292, 5.9], [2.874, 4.456, 9.509], [6.062, 10.117, 6.412], [10.09, 9.16, 5.001], [1.738, 5.931, 12.797], [6.029, 2.026, 8.528], [2.48, 6.745, 11.624], [9.2, 10.286, 5.776], [0.956, 9.35, 9.165], [1.476, 3.823, 8.996], [0.72, 9.224, 10.741], [9.614, 5.577, 7.438], [1.475, 2.57, 11.63], [3.045, 2.78, 11.865], [10.072, 2.269, 9.743], [6.267, 6.156, 7.967], [4.015, 6.965, 12.093], [4.55, 5.86, 6.057], [0.659, 0.205, 11.358], [10.116, 6.56, 5.07], [7.469, 5.895, 5.751], [5.995, 3.833, 6.528], [8.076, 2.392, 6.985], [5.667, 0.546, 9.113], [4.766, 9.43, 12.062], [9.087, 5.544, 5.861], [0.124, 1.751, 11.257], [3.85, 4.76, 8.228], [9.764, 8.568, 11.054], [1.837, 8.225, 11.377], [5.493, 7.86, 10.015], [9.287, 7.16, 10.432], [6.465, 2.39, 7.01], [0.948, 4.139, 14.603], [0.073, 6.56, 9.606], [2.228, 4.86, 13.977], [8.204, 4.799, 19.29], [8.246, 0.809, 20.945], [4.716, 0.533, 22.99], [8.208, 1.795, 24.569], [2.758, 8.235, 17.452], [1.256, 5.713, 20.889], [8.16, 1.237, 17.582], [6.454, 2.946, 24.998], [6.818, 2.731, 17.424], [6.39, 8.797, 19.508], [9.954, 4.381, 23.466], [10.208, 1.908, 20.787], [4.715, 5.783, 22.984], [9.961, 0.504, 24.943], [1.205, 0.538, 22.985], [4.71, 7.042, 24.566], [10.174, 8.29, 17.474], [6.739, 10.013, 17.758], [9.964, 8.196, 24.996], [8.211, 8.511, 23.183], [4.713, 8.51, 23.177], [6.676, 9.878, 21.183], [4.821, 2.14, 19.186], [4.709, 1.795, 24.569], [9.859, 2.556, 17.72], [4.721, 6.01, 20.732], [4.842, 7.55, 19.198], [6.349, 3.329, 19.657], [2.978, 9.842, 21.362], [1.206, 1.796, 24.568], [0.935, 4.66, 19.206], [1.205, 3.262, 23.176], [1.207, 7.046, 24.563], [10.163, 7.078, 20.584], [8.068, 7.683, 19.253], [9.82, 3.461, 19.546], [6.465, 0.505, 24.94], [4.708, 3.257, 23.174], [2.958, 5.753, 24.928], [9.961, 9.633, 23.469], [8.204, 5.788, 22.986], [2.957, 4.376, 23.464], [8.206, 3.262, 23.178], [1.2, 5.786, 22.983], [1.243, 9.758, 19.35], [8.75, 10.394, 19.162], [5.031, 4.866, 19.133], [9.894, 8.72, 19.367], [3.022, 4.735, 21.36], [2.958, 8.193, 24.994], [2.697, 7.074, 20.45], [4.498, 0.961, 20.842], [8.787, 0.632, 15.822], [6.459, 5.753, 24.942], [9.891, 4.634, 21.359], [6.458, 8.195, 24.999], [3.07, 8.702, 19.349], [6.464, 9.628, 23.472], [8.216, 0.538, 22.987], [1.238, 0.566, 20.931], [8.178, 6.161, 20.814], [6.457, 4.38, 23.468], [6.33, 1.905, 21.19], [9.956, 2.947, 24.996], [2.958, 0.504, 24.936], [8.21, 7.043, 24.57], [2.957, 2.945, 24.994], [6.454, 4.648, 21.302], [9.893, 9.86, 21.367], [1.21, 8.513, 23.172], [9.955, 5.754, 24.938], [2.961, 9.629, 23.469], [1.234, 9.167, 15.898], [4.581, 10.065, 19.363], [3.125, 3.543, 18.282], [8.113, 8.583, 16.165], [9.092, 3.582, 14.241], [7.564, 3.018, 10.75], [4.789, 0.766, 17.067], [4.562, 7.127, 16.415], [0.963, 1.978, 16.055], [6.426, 7.168, 21.071], [7.551, 5.056, 16.952], [0.839, 5.925, 16.904], [3.206, 3.736, 13.152], [3.212, 5.499, 15.066], [8.093, 2.267, 19.55], [5.287, 3.908, 14.765], [8.128, 0.176, 13.526], [2.701, 1.85, 20.673]]}, "structure_after_r2SCAN": {"cell_angstrom": [10.5, 10.5, 30.0], "elements": "O O Si O O O O Si Si O O Si O O O Si O O Si Si Si O O Si O O O Si O O Si Si O O O O O Si Si O O O Si Si O O Si O O Si O O O O O O O O O Si O Si Si O O O O Si Si O O Si O Hf O Hf O Hf Hf O O Hf Hf O O O O Hf O O O O O O O Hf O Hf O Hf O Hf O O Hf O O Hf O O O Hf O Hf O O O O O Hf O O O Hf O O O O Hf Hf O Hf Hf Hf O O O Hf O O O O O Hf Tl O Tl Tl Tl Tl Tl Tl Tl O Tl Tl O O O Tl Tl O", "tags": "011101000101001110010010000011001100010010101110111010100001101011110111112211121121222211222112111112122111222222221111121112121221121222211222111111111111111111", "positions_angstrom": [[2.293, 9.936, 6.976], [6.285, 0.527, 10.667], [5.232, 7.903, 11.632], [2.567, 5.835, 10.248], [10.026, 10.475, 7.182], [8.832, 6.218, 11.642], [7.614, 9.796, 5.873], [3.198, 8.731, 6.382], [0.568, 2.601, 8.45], [4.022, 1.426, 12.12], [9.346, 1.275, 5.085], [4.725, 0.278, 11.246], [1.461, 1.271, 8.457], [9.196, 4.045, 5.216], [9.532, 1.992, 12.3], [6.581, 6.752, 9.418], [6.575, 7.412, 12.401], [6.15, 9.936, 8.028], [1.002, 10.329, 7.876], [7.25, 5.939, 12.048], [3.392, 6.002, 7.258], [3.493, 7.612, 7.535], [7.043, 4.775, 13.068], [0.441, 7.893, 5.582], [5.853, 1.203, 6.067], [0.282, 7.858, 7.223], [1.754, 5.787, 7.325], [6.083, 5.442, 6.524], [8.069, 7.412, 9.394], [4.16, 0.27, 9.684], [0.398, 6.431, 8.034], [9.341, 2.633, 6.005], [6.586, 5.58, 10.548], [3.697, 3.418, 10.464], [2.081, 8.043, 5.31], [0.166, 2.857, 6.908], [4.703, 9.292, 5.9], [2.885, 4.432, 9.509], [6.062, 10.117, 6.412], [10.09, 9.16, 5.001], [1.781, 5.883, 12.792], [6.029, 2.026, 8.528], [2.497, 6.716, 11.621], [9.2, 10.286, 5.776], [0.98, 9.339, 9.149], [1.489, 3.822, 8.969], [0.754, 9.222, 10.733], [9.614, 5.577, 7.438], [1.564, 2.573, 11.645], [3.142, 2.785, 11.858], [10.111, 2.275, 9.764], [6.267, 6.156, 7.967], [4.036, 6.934, 12.058], [4.55, 5.86, 6.057], [0.752, 0.208, 11.331], [10.116, 6.56, 5.07], [7.469, 5.895, 5.751], [5.995, 3.833, 6.528], [8.076, 2.392, 6.985], [5.686, 0.548, 9.122], [4.767, 9.401, 12.057], [9.087, 5.544, 5.861], [0.208, 1.755, 11.269], [3.85, 4.76, 8.228], [9.78, 8.598, 11.02], [1.842, 8.186, 11.354], [5.515, 7.846, 10.008], [9.297, 7.179, 10.43], [6.465, 2.39, 7.01], [1.254, 4.019, 14.64], [0.076, 6.561, 9.599], [2.426, 4.863, 13.95], [9.16, 5.055, 19.132], [9.212, 1.078, 20.816], [5.687, 0.803, 22.847], [9.179, 2.065, 24.426], [3.725, 8.534, 17.338], [2.215, 5.973, 20.748], [9.089, 1.491, 17.458], [7.425, 3.216, 24.855], [7.787, 2.996, 17.283], [7.35, 9.016, 19.39], [10.925, 4.65, 23.324], [11.182, 2.171, 20.641], [5.687, 6.053, 22.841], [10.932, 0.774, 24.8], [2.176, 0.808, 22.842], [5.681, 7.312, 24.423], [11.134, 8.64, 17.338], [7.727, 10.218, 17.583], [10.935, 8.466, 24.853], [9.183, 8.781, 23.04], [5.684, 8.78, 23.034], [7.611, 10.154, 21.036], [5.873, 2.307, 19.028], [5.68, 2.065, 24.426], [10.837, 2.711, 17.613], [5.669, 6.243, 20.59], [5.797, 7.767, 19.029], [7.31, 3.581, 19.54], [3.954, 10.107, 21.215], [2.177, 2.066, 24.425], [1.878, 4.921, 19.042], [2.176, 3.532, 23.033], [2.178, 7.316, 24.42], [11.136, 7.344, 20.442], [9.049, 7.934, 19.102], [10.769, 3.711, 19.399], [7.436, 0.775, 24.798], [5.679, 3.527, 23.031], [3.929, 6.023, 24.785], [10.932, 9.902, 23.326], [9.175, 6.058, 22.842], [3.928, 4.646, 23.321], [9.177, 3.531, 23.035], [2.171, 6.056, 22.84], [2.209, 10.014, 19.235], [9.681, 10.649, 19.04], [5.96, 5.081, 18.994], [10.86, 9.003, 19.254], [3.981, 4.983, 21.202], [3.929, 8.463, 24.851], [3.663, 7.328, 20.324], [5.518, 1.182, 20.703], [9.607, 1.044, 15.601], [7.43, 6.023, 24.799], [10.852, 4.89, 21.201], [7.429, 8.465, 24.856], [4.021, 8.968, 19.249], [7.435, 9.898, 23.329], [9.187, 0.808, 22.844], [2.216, 0.84, 20.797], [9.148, 6.413, 20.666], [7.428, 4.65, 23.325], [7.311, 2.188, 21.095], [10.927, 3.217, 24.853], [3.929, 0.774, 24.793], [9.181, 7.313, 24.427], [3.928, 3.214, 24.851], [7.42, 4.923, 21.157], [10.865, 10.128, 21.22], [2.182, 8.782, 23.029], [10.926, 6.024, 24.795], [3.932, 9.898, 23.326], [2.239, 9.128, 15.626], [5.57, 10.273, 19.221], [3.983, 3.597, 18.277], [9.106, 8.714, 16.136], [9.405, 3.54, 14.379], [7.57, 2.966, 11.002], [5.762, 0.926, 16.914], [5.289, 7.05, 16.573], [1.776, 1.95, 15.907], [7.387, 7.433, 20.903], [8.248, 5.346, 16.844], [1.336, 5.985, 16.759], [3.4, 3.787, 13.083], [3.373, 5.618, 14.993], [9.047, 2.524, 19.414], [5.49, 4.105, 14.95], [8.276, 0.316, 13.754], [3.704, 2.088, 20.46]]}, "run_times": ["melt and quench of 2 cells with the learned potential PET-MAD, 64 runs (162 atoms): 2,665 to 5,609 s each on 4 vCPUs (AMD EPYC, Intel Xeon).", "r²SCAN relaxation, 119 runs (162 atoms): 107 to 829 s each on 16 vCPUs (AMD EPYC, Intel Xeon).", "HSE06 single point, 4 runs (162 atoms): 426 to 900 s each on 16 vCPUs (AMD EPYC, Intel Xeon)."]}